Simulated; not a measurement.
{"formula": "BaSn2Bi3", "space_group": "Pmmn", "property": "electric field gradients and quadrupole couplings", "method": {"name": "r²SCAN+rVV10", "program": "dft", "known_error": "In our tests on 74 crystals, 83 quadrupole couplings of various elements lay typically 10% from the measured ones, and within 25% four times in five, though small ones can be far off."}, "notes": ["The gradients are for atoms at rest. Vzz is the tensor's principal value of largest size. A coupling is the size of eQVzz/h, for the isotope's tabulated quadrupole moment Q (Stone, IAEA, INDC(NDS)-0833, 2021, and for Bi arXiv:2503.19488). A site's number counts its element's sites in the structure's order. The gradients are calculated with harder PAW data than usual, which can change the gradients at elements other than Bi by about a tenth.", "Spin–orbit coupling is left out, which can move the gradients at and beside Sn and Bi. In our tests it moved some heavy elements' by next to nothing, and Bi's in Bi₂Se₃ by over half."], "caution": "Some of these results are doubtful; see the notes after them.", "structure": {"origin_choice": 2, "cell": {"a": 4.405, "b": 16.774, "c": 5.601}, "sites": [["Ba", "2a", 0.25, 0.25, 0.2653], ["Sn", "4e", 0.25, 0.5888, 0.5739], ["Bi", "2b", 0.25, 0.75, 0.2368], ["Bi", "4e", 0.25, 0.0866, 0.7964]], "relaxed_in": "r²SCAN+rVV10", "starting_structure": "a calculated one from the Alexandria database"}, "values": {"sites": {"Ba": {"Vzz_1e21_V_per_m2": 5.03, "asymmetry": 0.19, "isotope": "137Ba", "quadrupole_coupling_size_MHz": 28.7, "highest_NQR_line_MHz": 14.4}, "Sn": {"Vzz_1e21_V_per_m2": -8.92, "asymmetry": 0.67}, "Bi1": {"Vzz_1e21_V_per_m2": -83.7, "asymmetry": 0.76, "Vzz_axis": "along c", "isotope": "209Bi", "quadrupole_coupling_size_MHz": 854, "highest_NQR_line_MHz": 135}, "Bi2": {"Vzz_1e21_V_per_m2": -19.4, "asymmetry": 0.64, "Vzz_axis": "at 47° to its shortest bond (to Sn)", "isotope": "209Bi", "quadrupole_coupling_size_MHz": 198, "highest_NQR_line_MHz": 31.9}}}, "ground_state": {"method": "r²SCAN+rVV10", "program": "dft", "energy_above_hull_meV_per_atom": 116, "magnetic_order": "none"}, "notes_on_the_results": {"notes": ["By Löwdin's projections, Bi1's p orbital along the axis of Vzz holds 1.28 electrons, and the two across it 0.97 each on average; Bi2's p orbital along the axis of Vzz holds 1.11 electrons, and the two across it 1.03 each on average. These counts move charge from anions to cations, so they compare only between sites with like neighbours, and to about 0.03 electron. In our tests such counts followed large changes of a gradient, but not always those of about 10%.", "At Ba and Sn, a coarser mesh of k-points may change the gradient by up to a quarter, or by 0.04 × 10²¹ V/m² where it is small."]}, "run_times": {"this_property": ["r²SCAN+rVV10 single point with electric field gradients, 2 runs (12 atoms, 800 eV cutoff): 55 s (224 k-points) and 1.7 min (462 k-points) on 16 vCPUs.", "r²SCAN+rVV10 single point (12 atoms, 224 k-points): 16 s on 16 vCPUs (AMD EPYC).", "Together these used 46 vCPU-minutes."]}}